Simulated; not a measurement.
{"formula": "AgInS2", "space_group": "Pna2_1", "property": "refractive index and optical absorption", "method": {"name": "r²SCAN by independent particles, moved to HSE06's gap, without excitons, local fields, phonons or spin–orbit coupling", "program": "dft", "known_error": "In our tests on 54 crystals with direct gaps over 1.2 eV, it missed the refractive index measured below the gap by 3% on average, while Abbe numbers were about a quarter too high, and absorption near the edge was often only half the measured."}, "notes": ["The onsets share the error of HSE06's gap. In our tests on 80 compounds of Cu or Ag, HSE06 missed the measured gap by 0.35 eV on average, and was usually too narrow.", "The remaining notes are on the crystal's structure and ground state.", "r²SCAN puts Cu's and Ag's filled d levels too high, so such a compound's gap is typically 0.6 to 1.1 eV too narrow, and can close."], "structure": {"cell": {"a": 7.049, "b": 8.299, "c": 6.743}, "sites": [["Ag", "4a", 0.0883, 0.1239, 0], ["In", "4a", 0.077, 0.6258, -0.0043], ["S", "4a", 0.0718, 0.6217, 0.3641], ["S", "4a", 0.0892, 0.1286, 0.3787]], "relaxed_in": "r²SCAN", "starting_structure": "a measured one from the Crystallography Open Database"}, "values": {"refractive_index_at_long_wavelengths": 2.45, "electronic_permittivity": 5.98, "refractive_index_at_589_nm": 2.65, "refractive_index_at_589_nm_by_polarisation": {"along a": 2.61, "along b": 2.65, "along c": 2.68}, "birefringence_at_long_wavelengths": 0.024, "birefringence_at_589_nm": 0.076, "abbe_number": null, "onset_of_direct_absorption_at_1_per_μm_eV": 1.68, "onset_above_band_gap_eV": 0.07, "onset_of_direct_absorption_at_10_per_μm_eV": 3.04, "direct_absorption_at_589_nm_per_μm": 5.4, "efficiency_of_an_ideal_solar_cell_0.5_μm_thick_by_direct_absorption_percent": 28.2}, "measured": ["Measured on AgInS2 (chalcopyrite, I-42d): refractive index 2.5."], "ground_state": {"method": "r²SCAN", "program": "dft", "energy_above_hull_meV_per_atom": 0, "magnetic_order": "none"}, "notes_on_the_results": {"notes": ["Every transition is moved up by 0.64 eV, which makes the least direct gap 1.61 eV, as in HSE06. That is also its band gap.", "The transition across r²SCAN's least direct gap, at Γ, is allowed: its Kane energy 2|p|²/m is 1.84 eV, as a mean over polarisations (5.5 along a, 0.00 along b and 0.00 along c). Another strong transition lies only 0.08 eV higher, and isn't counted.", "Some polarisation reaches 1 per μm at 1.62 eV, and at 1.71 eV all of them do, a spread of 0.09 eV. By axis, it is first reached at 1.62 eV along a, 1.69 eV along b and 1.71 eV along c.", "Up to 9 eV, the mean ε₂, smoothed, has peaks of 5.0 at 4.4 eV and 7.7 at 6.4 eV.", "Light of 589 nm lies above the direct gap, so the index there is the real part of a complex one, which we haven't tested and which can change fast with the wavelength. The mean index doesn't rise from 656 nm to 486, where it is 2.69 and 2.62, so it has no Abbe number.", "Sunlight (AM1.5G) offers 25.3 mA/cm² above the band gap of 1.61 eV, of which a film 500 nm thick on a mirror, with no reflection at its front, absorbs 23.4. With only the radiative loss of a perfect absorber with that gap, a film's efficiency would be 28.2%."]}, "run_times": {"this_property": ["HSE06 single point (16 atoms, 54 k-points): 2.9 min on 16 vCPUs (AMD EPYC).", "r²SCAN single point with independent-particle optics, 2 runs (16 atoms, 96 k-points): 84 s (1 k-point for the optics, 24 empty bands) and 16 min (73 empty bands) on 4 vCPUs.", "Together these used 1.9 vCPU-hours."]}}